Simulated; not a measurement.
{"formula": "ScB2", "space_group": "P6/mmm", "property": "relaxed structure and ground state", "method": {"name": "r²SCAN+D3", "program": "dft", "in_general": "The crystal is relaxed with density functional theory in a plane-wave PAW code, using r²SCAN+D3, with spin. That is r²SCAN, a meta-GGA functional, with the D3(BJ) correction for dispersion forces. DFT starts from a learned potential's guess (PET-MAD or PET-OMat) where that lies near the starting structure, and from the starting structure too where the guess goes far. A few collinear magnetic orders are tried wherever a moment survives, and the relaxation keeps the starting symmetry unless such an order lowers it. All this is at 0 K, for perfectly ordered crystals, without zero-point energy, spin–orbit coupling or a Hubbard U. D3 adds an attraction between pairs of atoms, whose strength goes by their elements and their numbers of neighbours. It is used with Becke–Johnson damping and without its three-body term. D4 has one, but its pair terms differ too, since they depend on charges and have other fitted numbers. In the binding between layers, chains or molecules, that difference outweighed the triples in about half of 38 crystals that we compared. For some elements the pairs' strength can change abruptly with the number of neighbours, which put steps of up to 75 meV per atom in the energies of their measured crystals as we scaled the cells. Such steps turned up with Cr, Mn, Fe, Co, Ni, Ge, Mo, Tc, Ru, Pd, In, Sn, W, Re, Tl and Pb, though seldom with some of them."}, "structure": {"cell": {"a": 3.13, "c": 3.508}, "sites": [["Sc", "1a", 0, 0, 0], ["B", "2d", "1/3", "2/3", 0.5]], "relaxed_in": "r²SCAN+D3", "starting_structure": "a measured one from the Crystallography Open Database", "before_relaxation": {"space_group": "P6/mmm", "cell": {"a": 3.15, "c": 3.52}, "sites": [["Sc", "1a", 0, 0, 0], ["B", "2d", "1/3", "2/3", 0.5]]}}, "values": {"volume_Å3_per_atom": 9.92, "density_g_per_cm3": 3.72, "formation_energy_eV_per_atom": -0.938, "band_gap_eV": 0.0, "magnetic_order": "none"}, "measured": ["Measured at an unlisted temperature: a = 3.150 Å and c = 3.520 Å (Inorganic Materials (USSR) 3, 1304, 1967; COD 1510831). The relaxed volume is 1.6% smaller."], "notes_on_the_results": {"notes": ["Relaxed ScB₂: space group P6/mmm, 3 atoms in the primitive cell, 9.92 Å³ per atom, 3.72 g/cm³", "Neighbours: Sc has 12 B at 2.52 Å and 8 Sc (6 at 3.13 and 2 at 3.51 Å). B has 3 B at 1.81 Å and 6 Sc at 2.52 Å.", "Formation energy: −0.938 eV per atom, from hcp Sc (space group P6_3/mmc, ferromagnetic in r²SCAN+D3, unlike the real metal; the moments lower it by about 40 meV per atom) and α-rhombohedral B (space group R-3m).", "Magnetism: no moments. No lower state came from starting with parallel spins.", "Band gap (r²SCAN+D3): none, so it is a metal. The density of states at the Fermi level, averaged over about 0.1 eV, is 0.28 per eV per atom."]}, "run_times": {"this_calculation": ["r²SCAN+D3 single point, 4 runs (3 atoms): from 1 s (1,210 k-points, light settings) to 3 s (1,210 k-points, spin-polarised, light settings) on 4 vCPUs, summing to 9 s.", "r²SCAN+D3 relaxation, 2 runs (3 atoms): 5 s (1,584 k-points, 6 steps) and 12 s (8,379 k-points, 5 steps) on 4 vCPUs (AMD EPYC).", "r²SCAN+D3 single point with band energies (3 atoms, 1,859 k-points, bands at 500 k-points): 3 s on 4 vCPUs (Intel Xeon).", "s-dftd3, D3 dispersion energies at several volumes (3 atoms): 2 s on 4 vCPUs (AMD EPYC).", "Together these used 2.1 vCPU-minutes."]}}